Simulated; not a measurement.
{"material": "amorphous SiO₂/largely crystalline HfO₂ with an oxide layer of 75% Ta and 25% Nb", "family": "dipole layers between amorphous silica and largely crystalline hafnia", "design": {"dopant": "Ta", "codopant": "Nb", "share": 25}, "added_cations_1e14_per_cm2": {"Nb": 1.81, "Ta": 5.44}, "method": "Learned potentials made this structure. NEP89 quenched the two films, and PET-MAD relaxed them, and then, with every mass set to 25 u, melted the middle of the stack at 5000 K, held it at 3200 K for 4.5 ps, cooled it to 1400 K in 9 ps and then to 100 K, and relaxed it. r²SCAN at 500 eV (PAW, Γ point, dipole correction) then relaxed it for up to 12 steps, towards 0.12 eV/Å. Atoms tagged 0 stayed where the potentials put them, and those tagged 2 moved as one body. The undoped stacks' and crystalline oxides' values were calculated beforehand in the DFT code, with the same PAW files. A threshold shift is the vacuum step of a blank, which is the same stack with a layer of HfO₂, less this stack's.", "check_against_measurements": "This method missed its check: for six elements, differences between mean shifts were 0.32 V off, where 0.25 was allowed and predicting no change gives 0.44. That supports a large change's direction, and not its size. The other quantities are unchecked. No measured shift was compared for Nb.", "limits": "There is no silicon channel, gate metal or fixed charge, and the layer was put at the interface by hand. The potentials have no explicit long-range electrostatics. PET-MAD's energies favour large dipoles more than r²SCAN's do, so it probably exaggerates differences between layers. The slab's free faces can set its gap. The melt's height is fixed by an assumed volume for each oxide, which the added thickness mostly repeats.", "note": "This is one small glass. Its step scatters from glass to glass by 0.6 to 1.2 V, depending on the layer, so only the mean of many is a prediction. A state's shares are as the DFT code divides it among the atoms, and another division would give other shares.", "zero_of_the_shifts": "The blank only adds HfO₂ to HfO₂, which should shift nothing, yet its vacuum step lies 0.26 ± 0.05 V from that of the stack with no layer, for an unknown cause. So the zero of these shifts is unsure by about that much, and those from the blank were mostly more negative than the measured ones. This layer's mean shift is negative from the blank and positive from the stack with no layer, so the calculation doesn't show which way it moves a threshold.", "threshold_shift_of_all_cells_V": {"mean": -0.196, "standard_error": 0.076, "cells": 127, "mean_from_the_stack_with_no_layer": 0.067}, "r2SCAN": {"vacuum_step_hafnia_less_silica_eV": -0.977, "slab_gap_eV": 3.7, "highest_filled_state_shares": {"O": 0.95, "Si": 0.0, "Hf": 0.05, "Ta": 0.0, "Nb": 0.0}, "lowest_empty_state_shares": {"O": 0.32, "Si": 0.01, "Hf": 0.04, "Ta": 0.51, "Nb": 0.13}, "threshold_shift_V": -0.641, "largest_force_left_eV_per_angstrom": 0.47, "dopants": {"Nb": {"effective_coordination_number": 5.04, "oxygen_bond_angstrom": 1.952, "share_of_its_oxygens_on_Si": 0.27, "share_of_its_oxygens_on_Hf": 0.09}, "Ta": {"effective_coordination_number": 4.56, "oxygen_bond_angstrom": 1.91, "share_of_its_oxygens_on_Si": 0.16, "share_of_its_oxygens_on_Hf": 0.48}}, "Si_O_Si_bridges": 44, "oxygens_on_one_Si": 8, "O_O_bonds": 0}, "structure_from_the_learned_potentials": {"cell_angstrom": [10.5, 10.5, 30.0], "elements": "O O O O Si O Si O O O O O Si O O Si Si Si O Si Si O O O Si O Si O O Si O O O Si O O O O O Si Si O O Si O O O O O Si Si O O O O O O Si Si O Si O O O Si Si O O Si O O Si O O Hf Hf O O O O O O O O O Hf Hf O Hf O Hf Hf Hf Hf O O Hf O Hf O O O O O O O O Hf Hf O Hf Hf Hf O O O Hf O O O O O O Hf O Hf O O O O O O Hf Hf O O O Hf O O O O Hf Hf Ta Ta Nb O O O O O Ta O O O O Ta O O O O O Ta Nb O O O Ta O O O", "tags": "1011000011011110101110010000111011011111000100010111010000001110010100101121121211222112121112222122121112122222112222212112111112122121111222121111111111111111111111111111", "positions_angstrom": [[3.608, 7.929, 10.53], [8.443, 6.073, 7.947], [6.019, 4.482, 12.247], [4.937, 9.681, 11.896], [9.724, 2.888, 8.428], [2.887, 0.908, 8.133], [4.263, 3.494, 7.101], [10.034, 6.24, 5.937], [0.764, 8.697, 10.296], [9.214, 0.78, 12.004], [4.219, 4.968, 6.434], [9.728, 6.616, 10.341], [3.533, 1.789, 9.353], [4.094, 5.384, 10.783], [0.995, 6.896, 12.314], [7.697, 0.242, 5.958], [1.591, 2.242, 11.828], [8.454, 5.959, 6.314], [6.377, 1.215, 12.084], [3.231, 3.683, 14.021], [4.766, 5.514, 12.265], [3.634, 6.554, 8.296], [2.22, 6.694, 6.131], [0.178, 2.918, 11.449], [1.938, 1.7, 7.046], [7.77, 4.581, 5.724], [6.352, 8.117, 6.218], [4.83, 7.526, 6.074], [7.743, 5.128, 10.368], [5.755, 0.202, 10.954], [8.174, 3.16, 11.991], [3.028, 2.708, 6.345], [8.915, 8.847, 9.089], [8.978, 5.566, 9.393], [8.655, 2.882, 7.241], [9.076, 1.994, 9.642], [5.156, 7.079, 12.462], [4.425, 2.52, 13.987], [2.447, 1.97, 10.51], [9.246, 2.208, 11.24], [7.491, 9.409, 8.601], [9.236, 10.458, 5.515], [0.541, 7.594, 8.032], [10.33, 0.262, 13.063], [6.641, 9.567, 5.486], [3.904, 3.24, 8.693], [10.012, 4.357, 9.063], [6.769, 9.906, 9.978], [6.643, 8.289, 7.801], [3.312, 6.475, 9.863], [7.602, 4.681, 11.93], [2.948, 8.429, 13.089], [7.672, 0.173, 7.592], [8.219, 5.604, 13.102], [0.144, 10.117, 7.799], [0.609, 8.67, 5.631], [5.844, 3.1, 6.93], [0.024, 8.908, 8.88], [0.727, 7.261, 6.432], [7.322, 1.73, 5.406], [0.701, 7.092, 10.762], [2.314, 3.281, 12.772], [1.746, 6.151, 9.979], [1.306, 0.767, 5.874], [0.179, 10.134, 6.169], [4.147, 8.295, 12.023], [0.671, 2.4, 7.847], [3.879, 5.091, 13.547], [3.73, 6.478, 6.698], [7.495, 7.1, 5.672], [4.824, 1.067, 9.96], [7.357, 3.101, 6.312], [7.726, 5.707, 20.72], [6.05, 9.113, 16.821], [7.486, 7.176, 24.166], [9.172, 1.949, 19.263], [7.745, 8.959, 20.468], [8.634, 1.926, 24.594], [7.127, 3.383, 14.68], [8.96, 3.677, 22.781], [7.841, 0.248, 18.612], [10.342, 8.923, 20.801], [3.384, 5.422, 24.591], [0.986, 3.673, 22.588], [0.947, 8.925, 24.546], [1.115, 0.14, 20.521], [1.703, 3.442, 17.184], [8.635, 8.924, 24.594], [6.84, 3.93, 20.574], [6.234, 3.678, 22.581], [3.841, 9.057, 19.346], [4.216, 1.937, 19.095], [1.148, 7.203, 20.464], [7.486, 3.676, 24.167], [3.39, 8.929, 24.59], [6.193, 8.927, 24.535], [4.826, 8.928, 23.061], [10.419, 0.259, 18.918], [10.077, 8.926, 23.072], [3.389, 1.926, 24.59], [6.536, 5.917, 15.562], [3.705, 3.676, 22.773], [7.312, 2.239, 17.129], [6.301, 5.528, 17.948], [2.373, 8.908, 20.687], [3.71, 7.176, 22.781], [2.733, 6.53, 19.436], [4.825, 1.928, 23.06], [7.489, 0.175, 24.167], [0.945, 1.927, 24.549], [10.077, 1.927, 23.073], [2.239, 3.674, 24.171], [6.61, 0.177, 20.55], [8.308, 3.85, 19.121], [8.958, 7.179, 22.776], [6.189, 5.427, 24.538], [2.239, 7.176, 24.171], [6.236, 7.174, 22.579], [0.988, 7.179, 22.587], [5.144, 5.488, 20.813], [3.709, 0.179, 22.774], [5.542, 3.524, 19.093], [2.776, 0.608, 19.51], [2.244, 0.176, 24.172], [10.458, 5.568, 20.514], [6.581, 7.276, 20.472], [0.96, 5.356, 17.42], [10.337, 1.767, 20.915], [7.648, 1.942, 20.655], [0.941, 5.43, 24.539], [2.672, 8.728, 17.755], [8.631, 5.429, 24.59], [4.823, 5.426, 23.063], [4.404, 5.32, 18.864], [6.193, 1.929, 24.534], [5.168, 8.946, 20.995], [0.006, 3.282, 18.355], [9.74, 5.218, 18.626], [5.028, 1.735, 20.939], [8.962, 0.176, 22.781], [0.988, 0.175, 22.591], [6.237, 0.175, 22.581], [9.258, 9.019, 18.887], [10.073, 5.429, 23.066], [8.565, 6.165, 14.946], [6.323, 0.541, 17.088], [6.636, 4.043, 16.592], [8.829, 5.112, 16.519], [3.7, 6.066, 17.107], [6.41, 0.706, 15.089], [10.373, 9.172, 13.164], [4.958, 3.789, 16.379], [6.646, 7.303, 17.012], [8.017, 7.79, 15.723], [1.315, 1.507, 16.834], [0.231, 7.468, 18.614], [4.685, 1.375, 17.159], [6.198, 2.03, 13.821], [2.016, 7.149, 15.429], [10.227, 6.844, 14.586], [3.05, 3.6, 18.645], [9.957, 0.868, 14.554], [2.356, 3.745, 15.344], [2.119, 6.977, 17.264], [1.238, 7.969, 13.877], [5.26, 7.51, 18.848], [1.538, 9.613, 15.116], [5.344, 0.033, 18.974], [0.365, 0.112, 16.044], [9.704, 9.457, 16.905], [7.988, 7.399, 18.396], [1.275, 0.848, 12.596]]}, "structure_after_r2SCAN": {"cell_angstrom": [10.5, 10.5, 30.0], "elements": "O O O O Si O Si O O O O O Si O O Si Si Si O Si Si O O O Si O Si O O Si O O O Si O O O O O Si Si O O Si O O O O O Si Si O O O O O O Si Si O Si O O O Si Si O O Si O O Si O O Hf Hf O O O O O O O O O Hf Hf O Hf O Hf Hf Hf Hf O O Hf O Hf O O O O O O O O Hf Hf O Hf Hf Hf O O O Hf O O O O O O Hf O Hf O O O O O O Hf Hf O O O Hf O O O O Hf Hf Ta Ta Nb O O O O O Ta O O O O Ta O O O O O Ta Nb O O O Ta O O O", "tags": "1011000011011110101110010000111011011111000100010111010000001110010100101121121211222112121112222122121112122222112222212112111112122121111222121111111111111111111111111111", "positions_angstrom": [[3.918, 8.098, 10.408], [8.443, 6.073, 7.947], [6.277, 4.703, 12.371], [5.054, 9.923, 11.928], [9.724, 2.888, 8.428], [2.887, 0.908, 8.133], [4.263, 3.494, 7.101], [10.034, 6.24, 5.937], [0.82, 8.763, 10.276], [9.389, 1.023, 12.291], [4.219, 4.968, 6.434], [9.878, 6.648, 10.261], [3.546, 1.781, 9.337], [4.397, 5.564, 10.758], [0.915, 6.963, 12.356], [7.697, 0.242, 5.958], [1.751, 2.417, 11.833], [8.454, 5.959, 6.314], [6.593, 1.456, 11.788], [3.523, 3.858, 13.83], [5.027, 5.752, 12.252], [3.634, 6.554, 8.296], [2.22, 6.694, 6.131], [0.326, 3.089, 11.458], [1.938, 1.7, 7.046], [7.77, 4.581, 5.724], [6.352, 8.117, 6.218], [4.83, 7.526, 6.074], [7.854, 5.252, 10.407], [5.86, 0.342, 10.876], [8.323, 3.312, 12.076], [3.028, 2.708, 6.345], [8.916, 8.834, 9.083], [9.054, 5.618, 9.369], [8.655, 2.882, 7.241], [9.172, 2.037, 9.741], [5.408, 7.319, 12.42], [4.8, 2.796, 13.799], [2.481, 1.877, 10.518], [9.404, 2.328, 11.33], [7.491, 9.409, 8.601], [9.236, 10.458, 5.515], [0.541, 7.594, 8.032], [10.558, 0.466, 13.297], [6.641, 9.567, 5.486], [3.904, 3.24, 8.693], [10.012, 4.357, 9.063], [6.79, 9.895, 9.968], [6.643, 8.289, 7.801], [3.51, 6.616, 9.88], [7.844, 4.88, 11.98], [3.063, 8.5, 12.874], [7.672, 0.173, 7.592], [8.569, 5.781, 13.085], [0.144, 10.117, 7.799], [0.609, 8.67, 5.631], [5.844, 3.1, 6.93], [0.024, 8.908, 8.88], [0.727, 7.261, 6.432], [7.322, 1.73, 5.406], [0.795, 7.177, 10.786], [2.644, 3.526, 12.52], [1.963, 6.287, 10.147], [1.306, 0.767, 5.874], [0.179, 10.134, 6.169], [4.359, 8.487, 11.932], [0.671, 2.4, 7.847], [4.094, 5.337, 13.494], [3.73, 6.478, 6.698], [7.495, 7.1, 5.672], [4.879, 1.09, 9.851], [7.357, 3.101, 6.312], [8.293, 5.708, 20.19], [5.898, 9.056, 16.467], [8.0, 7.122, 23.86], [9.573, 1.86, 19.007], [8.175, 8.888, 20.381], [9.148, 1.873, 24.287], [7.524, 3.376, 14.717], [9.474, 3.624, 22.474], [8.41, 0.2, 18.592], [10.805, 8.892, 20.521], [3.897, 5.369, 24.285], [1.5, 3.62, 22.282], [1.461, 8.872, 24.24], [1.556, 0.046, 20.221], [2.096, 3.348, 16.994], [9.149, 8.871, 24.288], [7.33, 3.943, 20.268], [6.748, 3.625, 22.275], [4.25, 9.112, 19.076], [4.659, 1.897, 18.818], [1.536, 7.1, 20.171], [8.0, 3.623, 23.861], [3.903, 8.876, 24.284], [6.707, 8.874, 24.229], [5.339, 8.875, 22.754], [10.97, 0.16, 18.504], [10.591, 8.873, 22.765], [3.902, 1.873, 24.284], [6.866, 5.815, 15.507], [4.219, 3.623, 22.467], [7.437, 1.964, 16.944], [6.731, 5.562, 17.91], [2.826, 8.785, 20.394], [4.224, 7.123, 22.474], [3.059, 6.31, 19.094], [5.339, 1.875, 22.754], [8.003, 0.122, 23.861], [1.458, 1.874, 24.242], [10.591, 1.874, 22.766], [2.753, 3.621, 23.864], [7.081, 0.158, 20.246], [8.612, 3.717, 18.641], [9.472, 7.126, 22.469], [6.702, 5.374, 24.232], [2.753, 7.123, 23.865], [6.75, 7.121, 22.273], [1.502, 7.126, 22.281], [5.657, 5.434, 20.528], [4.222, 0.126, 22.468], [5.995, 3.462, 18.854], [3.256, 0.551, 19.311], [2.757, 0.122, 23.866], [10.97, 5.399, 20.389], [7.02, 7.258, 20.118], [1.435, 5.337, 17.224], [10.807, 1.659, 20.581], [8.112, 1.978, 20.438], [1.455, 5.377, 24.233], [2.846, 8.609, 17.625], [9.145, 5.376, 24.284], [5.336, 5.372, 22.756], [4.799, 5.239, 18.635], [6.707, 1.876, 24.228], [5.602, 8.99, 20.659], [0.402, 3.213, 18.082], [10.152, 5.139, 18.466], [5.469, 1.653, 20.641], [9.475, 0.123, 22.475], [1.501, 0.122, 22.285], [6.75, 0.122, 22.275], [9.574, 8.928, 18.68], [10.587, 5.376, 22.76], [8.836, 6.324, 14.958], [6.325, 0.461, 16.543], [7.077, 3.952, 16.645], [9.164, 5.226, 16.497], [4.414, 6.272, 16.819], [6.573, 0.787, 14.628], [10.671, 9.38, 13.152], [5.364, 3.846, 16.426], [6.627, 7.27, 16.806], [8.05, 7.895, 15.543], [1.913, 1.443, 16.737], [0.294, 7.225, 18.538], [4.754, 1.307, 16.744], [6.562, 2.299, 13.552], [2.451, 7.061, 15.155], [10.501, 7.065, 14.757], [3.469, 3.555, 18.42], [10.248, 0.852, 14.867], [2.65, 3.786, 15.145], [2.656, 6.86, 16.966], [1.443, 8.057, 13.822], [5.496, 7.488, 18.666], [1.863, 9.565, 15.12], [5.807, 0.091, 18.606], [0.79, 0.001, 16.225], [10.06, 9.208, 16.756], [7.976, 7.729, 18.134], [1.448, 1.19, 12.84]]}, "run_times": ["melt and quench of 2 cells with the learned potential PET-MAD, 64 runs (172 atoms): 3,466 to 6,627 s each on 4 vCPUs (AMD EPYC, Intel Xeon).", "r²SCAN relaxation, 128 runs (172 atoms): 137 to 808 s each on 16 vCPUs (AMD EPYC, Intel Xeon).", "HSE06 single point, 4 runs (172 atoms): 474 to 618 s each on 16 vCPUs (AMD EPYC)."]}